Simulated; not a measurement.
{"reaction": "[Ti(OH)₄(H₂O)₂] + NO₃⁻ + H⁺ ⇌ [TiO(NO₃)(OH)(H₂O)₃] + H₂O", "what": "Exchange of hydroxide, oxide or water for NO₃⁻, and a proton, to give Ti(IV) with 1 × nitrate, at a net charge of 0", "ligand": {"name": "nitrate", "as_a_neutral_molecule": "HNO₃", "SMILES_without_its_movable_protons,_and_with_its_donors_numbered": "[O-:1][N+]([O-:2])=[O:3]"}, "about": "An equilibrium in water at 25 °C and infinite dilution, of the sort that decides what wet etches, cleans and polishes dissolve and keep in solution. A complex here has one central atom, and is given in its lowest form found, with whatever number of bound waters that has. Ions and ligands are crossed to fill series, so many of these species would really precipitate, polymerise or react further, or form too slowly to be seen, and none of that is considered.", "series": ["Exchange of hydroxide, oxide or water for NO₃⁻, and a proton, to give M(IV) with 1 × nitrate, at a net charge of 0", "Exchange of hydroxide, oxide or water for L, with a charge of −1, and a proton, to give Ti(IV) with 1 × L, at a net charge of 0", "Exchange of hydroxide, oxide or water for NO₃⁻, and a proton, to give Ti(IV) with n × nitrate, at a net charge of 0", "Exchange of hydroxide, oxide or water for NO₃⁻, and a proton, to give Ti(IV) with 1 × nitrate, at a net charge of q"], "method": {"solvent": "There are two models of the water, both inside a continuum. The fuller one gives each solute 12 explicit outer waters, beyond any that are bound to its centre. The other has no outer waters. The continuum has no hydrogen bonds, and hydrates small or highly charged ions too weakly, so without outer waters a reaction that neutralises charge is often too favourable by many powers of ten.", "structures": "The learned potential OrbMol-v2, with a cheap continuum and corrections from DFT, searched the number of bound waters, the donors, the protons' places, the shape and the conformation. The lowest forms were then relaxed in B3LYP-D4 by PySCF, in C-PCM water with SMD's radii, with def2-SVP on H to F, def2-TZVP on heavier atoms (less the main groups' f functions), and diffuse functions on N, chalcogens and halogens. They were ranked by their free energy in ωB97M-V, the main method, less 8 kJ/mol for each bound water, which is our estimate of its gain from outer waters. The lowest was given outer waters, as were any close second and any likely form with one or two more bound waters, which may last only among outer ones. The lowest of those was then taken, by that method and the potential's vibrations, or by DFT's own where those were in doubt. It's used in every method. The model with no outer waters uses the form from which that cluster was begun, which needn't be its own lowest. Except under its clusters, a species is described below as it is with no outer waters.", "outer_waters": "The learned potential searched about 250 arrangements of the outer waters on that form, and B3LYP-D4 relaxed the whole of the likeliest cluster in which the solute keeps its protons and ligands. Its vibrations are from one-sided differences of DFT's forces, less the potential's estimate of their anharmonic error. A solute X has the chemical potential of X(H₂O)₁₂, less that of (H₂O)₁₂ at a twelfth of the liquid's concentration. One minimum so stands for the liquid's many arrangements. Bound waters may come off as it relaxes, which leaves more than 12 outer ones, and those further ones are subtracted at water's own chemical potential. The solute's conformation isn't searched again among the waters, so it may keep an inner hydrogen bond that they would really open. A free ligand, or an ion with only water's ligands, usually has the mean of two or three independent searches. Any CCSD(T) value with outer waters is ωB97M-V's, plus what CCSD(T) changes in the reaction without them, in which each proton is for this counted as H₃O⁺ less H₂O. There is none if a species has another form among the waters.", "free_energies": "All methods share the terms for nuclear motion: a rigid rotor with B3LYP-D4's unscaled harmonic vibrations, from differences of its forces, with Grimme's free-rotor entropy for modes under about 100 cm⁻¹. Small imaginary wavenumbers, which waters' nearly free turns often give, count as real. The terms include the spin's multiplicity and the symmetry number, which for a complex and its clusters is that of its donors on the nearest ideal polyhedron, halved if it's chiral and its ligand isn't. A linear complex has the whole molecule's, if that is larger. Other forms, conformers and orbital degeneracy aren't counted. Solutes are at 1 mol/L, and water is the pure liquid.", "stand_ins": "So it searched again, with a closed-shell element standing in for the centre, for the outer waters of [Ti(OH)₄(H₂O)₂], and for the outer waters of [TiO(NO₃)(OH)(H₂O)₃]. DFT relaxed both results with the real element, and the second was taken if it was clearly lower or a new form.", "energies": "Final energies are single points by PySCF, in the def2-TZVPD basis with density fitting, in SMD's continuum of water at 25 °C, with SMD18's radii for Br and I and at least 2 Å for each metal. Elements past Kr have def2's scalar-relativistic core potentials, and there is no other relativity, no spin–orbit coupling and no counterpoise correction. The second continuum is C-PCM, with 1.2 times the van der Waals radii (1.32 Å for H, and at least 2.4 Å for metals) and no surface tensions. The values in a vacuum are on the same structures. There most ions with two or more negative charges don't bind their last electrons, which only the basis holds in. CCSD(T) is a composite estimate of its basis limit in a vacuum, with ωB97M-V's solvation energy added: Hartree–Fock in quadruple zeta, MP2's correlation extrapolated from triple and quadruple zeta (both by PySCF), and Psi4's DLPNO-CCSD(T) less its local MP2 in triple zeta, with its normal cut-offs, but for a tight one on pairs and looser ones on triples. The bases are jun-cc-pV(n+d)Z for H, B to F and Al to Cl, cc-pwCVnZ for the d block, and aug-cc-pwCVnZ less its highest diffuse shell for the heavier p block, with core potentials from Cu on. The d block's outer cores and the heavier p block's d shells are correlated, and other cores are frozen. On 14 small reactions of ours, the local approximation was 0.014 eV (0.6% of their mean size) from canonical CCSD(T) on average, and at most 0.04 eV (3%), and bound every complex a little too weakly. The local approximation can err more for a metal's oxo ions than for other species. On seven such reactions it was within 0.04 eV of canonical CCSD(T) for four, and off by 1.0, 2.2 and 2.3 powers of ten for the rest, the last being for HMnO₄'s pKa with no outer waters, which it puts at −2.0 against the canonical −4.3 (about 50% off).", "water": "With outer waters, a water molecule's chemical potential is the step from (H₂O)₁₂ to (H₂O)₁₃, by the means of about 16 searches of each. Without them, it's that of one molecule in the continuum, at 55.34 mol/L.", "protons": "With outer waters, the proton's chemical potential is calculated, as the step from (H₂O)₁₂ to H⁺(H₂O)₁₂. Without them it isn't calculated: its hydration free energy is −1112.5 kJ/mol, which Tissandier and colleagues derived from measurements (as given by Kelly, Cramer and Truhlar, J. Phys. Chem. B 111, 408).", "properties": "Charges, spins and Wiberg's bond orders are of ωB97M-V's orbitals in SMD, in intrinsic atomic orbitals that are built on the free atoms' Hartree–Fock orbitals. The frontier levels are that calculation's too, where the lowest empty one is often a diffuse state, and the dipole is about the centre of mass.", "tests": "Of 464 species that were searched again with twice the starts, 13 came out over 14 kJ/mol lower with outer waters, which is 2.5 powers of ten in a constant, and 13 as much higher. The largest fall was 25 kJ/mol. Of 925 searches of outer waters on ions that had several, 1 ended over 25 kJ/mol above their middle one, or the lower of two. Such a stray is left out, but wouldn't be noticed in a complex with a ligand, which nearly always has only one. In 189 reactions with no outer waters, ωB97M-V/def2-QZVPPD was 2.9 kJ/mol from the main method on average (4.2% of their free energies' mean size). In 189 reactions with no outer waters, ωB97M-V by Psi4 was 0.9 kJ/mol from the main method on average (1.3% of their free energies' mean size).", "runs": "The runs below include those on rival forms, whose warnings needn't apply to the forms that are used."}, "results": [{"model": "with 12 outer waters", "equation": "[Ti(OH)₄(H₂O)₂] + NO₃⁻ + H⁺ ⇌ [TiO(NO₃)(OH)(H₂O)₃] + H₂O", "known_error": "We found too few measured constants of this sort to check it. As a rough guide, this is the check of our binding constants. Against 553 binding constants that were measured, or follow from measured constants, ωB97M-V's values with 12 outer waters were 2.5 powers of ten off on average (50% of their mean size), with a mean error of +1.8.", "scatter": "Independent searches of one solute's outer waters scatter by about 6 kJ/mol, which here is a standard deviation of about 1.4 in the value.", "log₁₀ K of exchange": {"ωB97M-V": 4.3, "PBE0-D3(BJ)": 4.0, "r²SCAN-D4": 2.2}}, {"model": "with no outer waters", "equation": "[Ti(OH)₄(H₂O)₂] + NO₃⁻ + H⁺ ⇌ [TiO(NO₃)(OH)(H₂O)₃] + H₂O", "known_error": "We found too few measured constants of this sort to check it. As a rough guide, this is the check of our binding constants. Against 553 binding constants that were measured, or follow from measured constants, ωB97M-V's values with no outer waters were 9.3 powers of ten off on average (185% of their mean size), with a mean error of +9.3.", "log₁₀ K of exchange": {"ωB97M-V": 1.9, "PBE0-D3(BJ)": 3.9, "r²SCAN-D4": 2.5, "LC-ωPBE-D3(BJ)": 5.2}, "in_another_continuum": {"ωB97M-V in C-PCM": 1.0}}], "free_energy's_parts_kJ_per_mol": {"ωB97M-V energy in a vacuum": -1408.3, "ωB97M-V SMD solvation": 214.9, "the protons' cited hydration": 1112.5, "B3LYP-D4 nuclear motion, with spin and symmetry": 69.9, "total with no outer waters": -11.0, "ωB97M-V change to the model with outer waters": -13.7, "total with 12 outer waters": -24.7}, "species": [{"species": "[Ti(OH)₄(H₂O)₂]", "spin": "singlet", "coordination_number": 6, "shape": "distorted octahedral", "opposite_each_other": ["H₂O and OH", "H₂O and OH", "OH and OH"], "bonds_to_the_centre": [{"donor": "OH", "B3LYP-D4_lengths_Å": [1.843, 1.851, 1.873, 1.9], "ωB97M-V_bond_orders": [0.96, 0.92, 0.86, 0.77]}, {"donor": "H₂O", "B3LYP-D4_lengths_Å": [2.32, 2.424], "ωB97M-V_bond_orders": [0.22, 0.17]}], "ωB97M-V_charges_e": {"Ti": 1.49, "OH, on average": -0.43, "H₂O, on average": 0.12}, "most_positive_proton": {"on": "O", "ωB97M-V_charge_e": 0.427, "B3LYP-D4_bond_length_Å": 0.97}, "ωB97M-V_levels_eV": {"highest filled": -10.737, "lowest empty": 0.595}, "ωB97M-V_dipole_D": 10.85, "ωB97M-V_SMD_solvation_energy_kJ_per_mol": -156.3, "CCSD_T1_diagnostic": 0.0224, "B3LYP-D4_zero_point_energy_kJ_per_mol": 260.5, "symmetry_number": 2, "searched": {"relaxations by the learned potential": 264, "constitutions ranked by DFT": 17, "forms that DFT began to relax": 7}, "other_forms": [{"form": "[Ti(OH)₄]", "spin": "singlet", "shape": "tetrahedral", "donors": {"OH": 4}, "free_energy_above_it_with_no_outer_waters_kJ_per_mol": {"ωB97M-V": -23.2, "PBE0-D3(BJ)": -31.7, "r²SCAN-D4": -17.3, "LC-ωPBE-D3(BJ)": -33.4}}, {"form": "[Ti(OH)₄(H₂O)]", "spin": "singlet", "shape": "trigonal bipyramidal", "donors": {"OH": 4, "H₂O": 1}, "free_energy_above_it_with_no_outer_waters_kJ_per_mol": {"ωB97M-V": -15.1, "PBE0-D3(BJ)": -18.9, "r²SCAN-D4": -11.7, "LC-ωPBE-D3(BJ)": -19.8}}], "forms_compared_with_outer_waters": {"about": "Each is from its own search, and as DFT left it. Their free energies are by ωB97M-V and the learned potential's vibrations, and are unsure by about 10 kJ/mol. ", "forms": [{"form": "[Ti(OH)₄(H₂O)₂]", "spin": "singlet", "shape": "octahedral", "donors": {"OH": 4, "H₂O": 2}, "free_energy_kJ_per_mol": 0}, {"form": "[Ti(OH)₄(H₂O)]", "spin": "singlet", "shape": "trigonal bipyramidal", "donors": {"OH": 4, "H₂O": 1}, "free_energy_kJ_per_mol": 0}, {"form": "[Ti(OH)₄]", "spin": "singlet", "shape": "tetrahedral", "donors": {"OH": 4}, "free_energy_kJ_per_mol": 4}]}, "its_clusters_with_outer_waters": [{"hydrogen_bonds_given_to_the_outer_waters": 8, "hydrogen_bonds_taken_from_them": 6, "ωB97M-V_charge_on_them_e": 0.03, "B3LYP-D4_bonds_to_the_centre_Å": {"OH": [1.845, 1.846, 1.859, 1.969], "H₂O": [2.232, 2.536]}, "ωB97M-V_chemical_potential_less_that_with_no_outer_waters_kJ_per_mol": 7.1}, {"hydrogen_bonds_given_to_the_outer_waters": 6, "hydrogen_bonds_taken_from_them": 6, "ωB97M-V_charge_on_them_e": 0.01, "B3LYP-D4_bonds_to_the_centre_Å": {"OH": [1.823, 1.834, 1.872, 1.958], "H₂O": [2.372, 2.415]}, "ωB97M-V_chemical_potential_less_that_with_no_outer_waters_kJ_per_mol": -1.8}]}, {"species": "NO₃⁻", "spin": "singlet", "ωB97M-V_most_negative_donor's_charge_e": -0.6, "ωB97M-V_levels_eV": {"highest filled": -9.76, "lowest empty": 1.329}, "ωB97M-V_dipole_D": 0.0, "ωB97M-V_SMD_solvation_energy_kJ_per_mol": -255.6, "CCSD_T1_diagnostic": 0.0188, "B3LYP-D4_zero_point_energy_kJ_per_mol": 36.6, "symmetry_number": 6, "searched": {"relaxations by the learned potential": 132, "constitutions ranked by DFT": 1, "forms that DFT began to relax": 1}, "its_clusters_with_outer_waters": [{"hydrogen_bonds_given_to_the_outer_waters": 0, "hydrogen_bonds_taken_from_them": 5, "ωB97M-V_charge_on_them_e": -0.22, "ωB97M-V_chemical_potential_less_that_with_no_outer_waters_kJ_per_mol": 8.0}, {"hydrogen_bonds_given_to_the_outer_waters": 0, "hydrogen_bonds_taken_from_them": 5, "ωB97M-V_charge_on_them_e": -0.22, "ωB97M-V_chemical_potential_less_that_with_no_outer_waters_kJ_per_mol": 6.3}, {"hydrogen_bonds_given_to_the_outer_waters": 0, "hydrogen_bonds_taken_from_them": 6, "ωB97M-V_charge_on_them_e": -0.24, "ωB97M-V_chemical_potential_less_that_with_no_outer_waters_kJ_per_mol": 8.5}]}, {"species": "[TiO(NO₃)(OH)(H₂O)₃]", "spin": "singlet", "coordination_number": 6, "shape": "distorted octahedral", "opposite_each_other": ["H₂O and H₂O", "H₂O and O", "O of NO₃ and OH"], "bonds_to_the_centre": [{"donor": "O of NO₃", "B3LYP-D4_lengths_Å": [2.244], "ωB97M-V_bond_orders": [0.26]}, {"donor": "O", "B3LYP-D4_lengths_Å": [1.641], "ωB97M-V_bond_orders": [1.96]}, {"donor": "OH", "B3LYP-D4_lengths_Å": [1.853], "ωB97M-V_bond_orders": [0.91]}, {"donor": "H₂O", "B3LYP-D4_lengths_Å": [2.111, 2.122, 2.419], "ωB97M-V_bond_orders": [0.36, 0.34, 0.15]}], "ωB97M-V_charges_e": {"Ti": 1.39, "NO₃": -0.75, "H₂O, on average": 0.15, "O": -0.67, "OH": -0.42}, "most_positive_proton": {"on": "O", "ωB97M-V_charge_e": 0.447, "B3LYP-D4_bond_length_Å": 0.972}, "ωB97M-V_levels_eV": {"highest filled": -10.656, "lowest empty": 0.562}, "ωB97M-V_dipole_D": 12.03, "ωB97M-V_SMD_solvation_energy_kJ_per_mol": -166.2, "CCSD_T1_diagnostic": 0.0231, "B3LYP-D4_zero_point_energy_kJ_per_mol": 277.7, "symmetry_number": 1, "searched": {"relaxations by the learned potential": 528, "constitutions ranked by DFT": 61, "forms that DFT began to relax": 15}, "other_forms": [{"form": "[Ti(NO₃)(OH)₃(H₂O)₂]", "spin": "singlet", "shape": "octahedral", "donors": {"O of NO₃": 1, "OH": 3, "H₂O": 2}, "free_energy_above_it_with_no_outer_waters_kJ_per_mol": {"ωB97M-V": -7.8, "PBE0-D3(BJ)": -11.1, "r²SCAN-D4": -14.6, "LC-ωPBE-D3(BJ)": -3.9}}, {"form": "[TiO(NO₃)(OH)(H₂O)₂]", "spin": "singlet", "shape": "octahedral", "donors": {"O of NO₃": 2, "H₂O": 2, "O": 1, "OH": 1}, "free_energy_above_it_with_no_outer_waters_kJ_per_mol": {"ωB97M-V": -3.4, "PBE0-D3(BJ)": -4.0, "r²SCAN-D4": -1.9, "LC-ωPBE-D3(BJ)": -6.2}}], "B3LYP-D4_harmonic_wavenumbers_cm⁻¹": "32 50 56 91 106 113 134 151 165 183 193 207 218 221 240 268 288 341 371 382 398 418 450 589 620 637 659 723 754 824 865 972 1108 1328 1470 1568 1577 1585 3339 3737 3761 3774 3804 3812 3840", "B3LYP-D4_atoms_Å": "Ti 0.000 0.000 0.000; O 0.105 0.734 2.119; N -0.597 0.462 3.145; O -0.536 1.206 4.123; O -1.326 -0.553 3.145; O -0.566 -1.812 0.923; O -1.509 0.565 -0.309; O 2.205 -0.615 0.782; O 0.584 -0.826 -1.552; O 0.998 1.844 -0.326; H -0.935 -1.589 1.817; H 0.153 -2.450 1.068; H 2.545 -0.138 1.556; H 2.912 -0.566 0.119; H 0.012 -0.876 -2.333; H 0.540 2.664 -0.075; H 1.917 1.934 -0.023", "forms_compared_with_outer_waters": {"about": "Each is from its own search, and as DFT left it. Their free energies are by ωB97M-V and the learned potential's vibrations, and are unsure by about 10 kJ/mol. ", "forms": [{"form": "[TiO(NO₃)(OH)(H₂O)₃]", "spin": "singlet", "shape": "octahedral", "donors": {"O of NO₃": 1, "H₂O": 3, "O": 1, "OH": 1}, "free_energy_kJ_per_mol": 0}, {"form": "[Ti(NO₃)(OH)₃(H₂O)₂]", "spin": "singlet", "shape": "octahedral", "donors": {"O of NO₃": 1, "OH": 3, "H₂O": 2}, "free_energy_kJ_per_mol": 4}]}, "its_clusters_with_outer_waters": [{"hydrogen_bonds_given_to_the_outer_waters": 6, "hydrogen_bonds_taken_from_them": 5, "ωB97M-V_charge_on_them_e": 0.19, "B3LYP-D4_bonds_to_the_centre_Å": {"O of NO₃": [2.233], "O": [1.652], "OH": [1.86], "H₂O": [2.05, 2.129, 2.485]}, "ωB97M-V_chemical_potential_less_that_with_no_outer_waters_kJ_per_mol": -5.4}], "the_first_cluster's_B3LYP-D4_atoms_Å": "Ti 0.000 0.000 0.000; O -0.035 -1.434 1.711; N -0.766 -2.463 1.915; O -0.785 -2.956 3.043; O -1.429 -2.943 0.977; O -0.258 -1.757 -1.174; O -1.608 0.377 -0.011; O 2.341 -0.805 0.218; O 0.724 0.960 -1.419; O 0.538 1.311 1.481; H -0.787 -2.381 -0.627; H 0.592 -2.237 -1.415; H 2.590 -0.954 1.163; H 2.927 -0.102 -0.136; H 0.142 1.417 -2.070; H 0.225 2.246 1.323; H 1.414 1.361 1.969; O -0.854 3.896 3.674; H -0.815 3.920 2.690; H -1.301 4.716 3.931; O -1.107 1.952 -3.238; H -0.814 2.288 -4.098; H -1.410 1.022 -3.393; O 3.331 1.392 -1.167; H 2.360 1.343 -1.390; H 3.813 1.301 -2.002; O -2.258 2.909 -0.850; H -2.169 1.992 -0.496; H -1.904 2.808 -1.758; O 2.104 -2.870 -1.515; H 2.411 -2.174 -0.883; H 2.552 -2.677 -2.353; O 2.604 -1.146 2.927; H 2.681 -0.177 3.082; H 1.644 -1.307 2.881; O 4.229 2.834 0.933; H 5.198 2.844 0.912; H 3.941 2.360 0.110; O -0.422 3.741 0.954; H -1.086 3.552 0.236; H 0.223 4.359 0.577; O -1.822 -0.691 -3.322; H -1.630 -1.183 -4.134; H -1.265 -1.111 -2.632; O 1.903 3.904 4.096; H 0.921 3.921 4.010; H 2.228 4.426 3.326; O 2.750 1.605 2.891; H 3.387 1.991 2.244; H 2.450 2.375 3.442; O 2.958 5.128 1.817; H 3.404 4.345 1.414; H 2.291 5.399 1.168"}], "run_times": ["a search by a learned potential (OrbMol-v2, with a cheap continuum), with single points by B3LYP-D4 in C-PCM water in PySCF, 4 runs (3 to 18 atoms): 18 to 309 s each on 8 vCPUs (AMD EPYC).", "relaxation of the likeliest forms by B3LYP-D4 in C-PCM water, in PySCF, 5 runs (15 to 17 atoms): 50 to 414 s each on 8 vCPUs (AMD EPYC, Intel Xeon).", "a search by a learned potential (OrbMol-v2, with a cheap continuum), with single points and forces by B3LYP-D4 in C-PCM water in PySCF, 3 runs (18 to 20 atoms): 146 to 616 s each on 8 vCPUs (AMD EPYC, Intel Xeon).", "relaxation of the likeliest forms by B3LYP-D4 in C-PCM water, in PySCF, 2 runs (3 to 4 atoms): 17 to 21 s each on 4 vCPUs (AMD EPYC).", "vibrations by B3LYP-D4 in C-PCM water, in PySCF, 4 runs (3 to 12 atoms): 5 to 366 s each on 4 vCPUs (AMD EPYC, Intel Xeon).", "def2-TZVPD single points in PySCF, in four functionals in SMD water, and in ωB97M-V also in C-PCM and a vacuum, 14 runs (3 to 17 atoms): 11 to 606 s each on 4 vCPUs (AMD EPYC).", "vibrations by B3LYP-D4 in C-PCM water, in PySCF, 4 runs (14 to 17 atoms): 216 to 387 s each on 16 vCPUs (AMD EPYC).", "a search for forms with more bound waters by a learned potential (OrbMol-v2, with a cheap continuum), with single points by B3LYP-D4 in C-PCM water in PySCF, 2 runs (18 to 20 atoms): 49 to 66 s each on 8 vCPUs (Intel Xeon).", "a search of outer waters by a learned potential (OrbMol-v2, with a cheap continuum), 13 runs (40 to 53 atoms): 400 to 1,426 s each on 32 vCPUs (AMD EPYC, Intel Xeon).", "relaxation with outer waters by B3LYP-D4 in C-PCM water, in PySCF, 23 runs (40 to 53 atoms): 320 to 1,560 s each on 16 vCPUs (AMD EPYC, Intel Xeon).", "a search of outer waters by a learned potential (OrbMol-v2, with a cheap continuum), with a closed-shell stand-in for the centre, 10 runs (45 to 53 atoms): 612 to 1,823 s each on 32 vCPUs (AMD EPYC, Intel Xeon).", "def2-TZVPD single points in PySCF, in three functionals in SMD water, 8 runs (45 to 51 atoms): 791 to 1,201 s each on 16 vCPUs (AMD EPYC).", "vibrations with outer waters by B3LYP-D4 in C-PCM water, in PySCF, 9 runs (40 to 53 atoms): 1,091 to 2,536 s each on 32 vCPUs (AMD EPYC, Intel Xeon).", "def2-TZVPD single points in PySCF, in three functionals in SMD water, 3 runs (40 atoms): 1,095 to 1,129 s each on 8 vCPUs (Intel Xeon).", "def2-TZVPD single points in PySCF, in three functionals in SMD water, 2 runs (53 atoms): 648 to 1,020 s each on 32 vCPUs (AMD EPYC, Intel Xeon)."]}